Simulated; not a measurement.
{"formula": "MgHf2O5", "space_group": "Cmcm", "property": "quasiparticle band gap", "method": {"name": "G₀W₀ from r²SCAN, without phonons or spin–orbit coupling, but for the values that name the coupling", "program": "dft", "known_error": "In our tests on 47 oxides of early transition metals, G₀W₀ from r²SCAN was nearly always too wide: by 0.3 eV on average against ten band gaps, and by 1.2 against 37 edges of absorption. With Ti, V or Cr that is probably partly because our basis is incomplete."}, "notes": ["For the gap with spin–orbit coupling, each band edge is moved as the coupling moves it in r²SCAN.", "Excitons absorb light below this gap: by some tens of meV in a covalent semiconductor, by up to several tenths of an eV in an oxide, and by 1 to 4 eV where molecular ions or separate groups, such as NO₂⁻ or VO₄³⁻, hold them.", "The DFT code gives the quasiparticle levels, and our own scripts extrapolate them in plane waves and k-points and interpolate them onto a denser mesh of k-points.", "Coordinates of k are in the reciprocal axes of the conventional cell."], "caution": "Some of these results are doubtful; see the notes after them.", "values": {"band_gap_eV": 7.16, "gap_type": "direct, or nearly so", "valence_top_at": "Γ", "conduction_bottom_at": "Γ", "least_direct_gap_eV": 7.16, "numerical_error_eV": 0.11, "quasiparticle_weight_at_valence_top": 0.78, "quasiparticle_weight_at_conduction_bottom": 0.85, "gap_between_the_same_states_in_r²SCAN_eV": 5.42, "gap_between_the_same_states_with_bare_exchange_eV": 14.5, "band_gap_with_spin_orbit_eV": 7.15, "least_direct_gap_with_spin_orbit_eV": 7.15}, "structure": {"cell": {"a": 3.953, "b": 10.297, "c": 10.407}, "sites": [["Mg", "4c", 0, 0.1854, 0.25], ["Hf", "8f", 0, 0.1369, 0.5684], ["O", "4c", 0, 0.7717, 0.25], ["O", "8f", 0, 0.0491, 0.1136], ["O", "8f", 0, 0.3063, 0.0672]], "relaxed_in": "r²SCAN", "starting_structure": "a guess, made by putting other elements into another crystal's structure, and relaxing or resizing it with learned potentials"}, "ground_state": {"method": "r²SCAN", "program": "dft", "energy_above_hull_meV_per_atom": 42, "band_gap_eV": 5.42, "band_gap_with_spin_orbit_eV": 5.41, "magnetic_order": "none"}, "notes_on_the_results": {"notes": ["Other k-points, in another valley or along a flat band, lie so near an edge in energy that whether the gap is direct is too close to tell. Taken at face value, the valence band is 0.03 eV lower at a point near k = (0.17, 0, 0) than at Γ.", "On 24 k-points, with the screening and the empty bands cut off at 100 eV, G₀W₀'s gap is an unconverged 6.50 eV. Extrapolating the mesh, from 12 and 24 points, changes that by 0.00 eV. Extrapolating the basis, by runs with harder PAW files and cutoffs of up to 260 eV on a coarser mesh, and by a remainder that is fitted to higher cutoffs in small cells, changes it by +0.66 eV. The numerical error is about ±0.11 eV, mostly from the basis.", "Spin–orbit coupling changes r²SCAN's gap by under 0.02 eV."]}, "run_times": {"this_property": ["G₀W₀@r²SCAN quasiparticle energies with their ground state, 4 runs (16 atoms): from 15 s (4 k-points, 573 bands, 100 eV screening cutoff) to 52 s (4 k-points, 1,111 bands, 165 eV screening cutoff) on 4 vCPUs (AMD EPYC), summing to 1.8 min.", "G₀W₀@r²SCAN quasiparticle energies with their ground state, 2 runs (16 atoms): 23 s (24 k-points, 573 bands, 100 eV screening cutoff) and 51 s (4 k-points, 2,108 bands, 260 eV screening cutoff) on 16 vCPUs (AMD EPYC).", "r²SCAN single point with band energies (16 atoms, 48 k-points, bands at 9 k-points): 6 s on 4 vCPUs (AMD EPYC).", "r²SCAN+SOC single point with band energies (16 atoms, 48 k-points, with a search for the band edges over many further k-points): 15 s on 16 vCPUs (AMD EPYC).", "Together these used 31 vCPU-minutes."]}}